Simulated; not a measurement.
{"formula": "TbB2", "space_group": "P6/mmm", "property": "relaxed structure and ground state", "method": {"name": "vdW-DF-cx", "program": "VASP 6.6.1", "in_general": "The crystal is relaxed with density functional theory in VASP, a plane-wave PAW code, using vdW-DF-cx, a nonlocal van der Waals functional, with spin. DFT starts from a learned potential's guess (PET-MAD or PET-OMat) where that lies near the starting structure, and from the starting structure too where the guess goes far. A few collinear magnetic orders are tried wherever a moment survives, and the relaxation keeps the starting symmetry unless such an order lowers it. All this is at 0 K, for perfectly ordered crystals, without zero-point energy, spin–orbit coupling or a Hubbard U. VASP gives the energies, forces and stresses, and our own optimiser moves the atoms and the cell, with the stress corrected for the finite cutoff.", "caveats": ["Holding 4f in the core can leave false steps in formation energy against La and Lu, which keep it in the valence. We haven't measured them in vdW-DF-cx. A frozen 4f shell overstates the lanthanides' contraction. In our r²SCAN tests against measured cells, insulators' volumes were typically 2% too large with Pr or Nd and 1 to 2% too small with Dy to Tm, against 0.5% too large with Y, La or Lu.", "Our PAW files hold the 4f electrons of Tb in the core, as those of a trivalent ion, so its 4f moments and levels are left out unless a method treats that shell by name."]}, "notes": ["Tb is calculated as trivalent, with its 4f electrons held in the core, so their moment and levels are left out.", "Holding 4f in the core can leave false steps in formation energy against La and Lu, which keep it in the valence. We haven't measured them in vdW-DF-cx. A frozen 4f shell overstates the lanthanides' contraction. In our r²SCAN tests against measured cells, insulators' volumes were typically 2% too large with Pr or Nd and 1 to 2% too small with Dy to Tm, against 0.5% too large with Y, La or Lu."], "structure": {"cell": {"a": 3.29, "c": 3.88}, "sites": [["Tb", "1a", 0, 0, 0], ["B", "2d", "1/3", "2/3", 0.5]], "relaxed_in": "vdW-DF-cx", "starting_structure": "a measured one from the Crystallography Open Database", "before_relaxation": {"space_group": "P6/mmm", "cell": {"a": 3.296, "c": 3.889}, "sites": [["Tb", "1a", 0, 0, 0], ["B", "2d", "1/3", "2/3", 0.5]]}}, "values": {"volume_Å3_per_atom": 12.12, "density_g_per_cm3": 8.25, "formation_energy_eV_per_atom": -0.631, "band_gap_eV": 0.0, "magnetic_order_without_4f_moments": "none"}, "measured": ["Measured at an unlisted temperature: a = 3.296 Å and c = 3.889 Å (High Temperatures-High Pressures 22, 453, 1990; COD 1510844). The relaxed volume is 0.6% smaller."], "notes_on_the_results": {"notes": ["Relaxed TbB₂: space group P6/mmm, 3 atoms in the primitive cell, 12.12 Å³ per atom, 8.25 g/cm³", "Neighbours: Tb has 12 B at 2.71 Å and 6 Tb at 3.29 Å. B has 3 B at 1.90 Å and 6 Tb at 2.71 Å.", "Formation energy: −0.631 eV per atom, from hcp Tb (space group P6_3/mmc) and α-rhombohedral B (space group R-3m).", "Magnetism: no moments. No lower state came from starting with parallel spins. Tb's 4f moment is left out, since its 4f electrons are held in the core.", "Band gap (vdW-DF-cx): none, so it is a metal. The density of states at the Fermi level, averaged over about 0.1 eV, is 0.40 per eV per atom."]}, "run_times": {"this_calculation": ["VASP, vdW-DF-cx single point, 3 runs (3 atoms, light settings): from 11 s (800 k-points) to 16 s (180 k-points, spin-polarised) on 16 vCPUs, summing to 41 s.", "The learned potential PET-OMat, finite-difference Hessian to precondition DFT's relaxation, 2 runs (3 atoms): 10 to 11 s each on 4 vCPUs (AMD EPYC).", "VASP, vdW-DF-cx relaxation, 2 runs (3 atoms, 3 steps): 42 s (648 k-points) and 50 s (3,584 k-points) on 16 vCPUs (AMD EPYC).", "VASP, vdW-DF-cx single point with band energies (3 atoms, 1,440 k-points, bands at 248 k-points): 22 s on 16 vCPUs (Intel Xeon).", "Together these used 43 vCPU-minutes."]}}